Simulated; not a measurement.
{"formula": "GaN", "space_group": "P6_3mc", "property": "point defect", "of": {"defect": "interstitial N"}, "method": {"name": "r²SCAN supercell at one k-point, searched from several starting structures in PBEsol, corrected for its size, and set against HSE06's band edges, with the energies of the states that are stable or nearly so from a larger supercell of 140 atoms", "program": "VASP 6.6.1, with our DFT code for the band edges and the permittivity, and pydefect 0.10.1 for the correction", "known_error": "This sort of defect wasn't checked systematically, but donors' levels deeper than 0.1 eV were 0.4 eV from measured ones on average, and anion vacancies' 0.6 eV; formation energies were 0.5 eV off for Schottky and Frenkel pairs, nearly all in halides, and a like calculation of neutral oxygen vacancies was 0.8 eV off; those tests had no larger supercell."}, "notes": ["Charges from +3 to −3 were calculated, in a supercell of 72 atoms whose images lie 9.5 Å apart. There, at one mean-value k-point, away from Γ, VASP relaxed 28 defect structures with PBEsol, and then, with r²SCAN, the best at each charge that the defect held. A relaxation stops, often at its first step in the second functional, once it is predicted to gain under 4 meV more in the first or 8 meV in the second, and that gain is counted. One that runs out of steps may have up to 50 meV left. The size correction (after Kumagai and Oba) uses a static permittivity of 9.6 to 10.6 by axis.", "N₂ is taken as no richer than at 1000 K and 1 bar, and all else is at 0 K.", "The remaining notes are on the crystal's structure and ground state.", "The gap in r²SCAN is typically 20 to 30% too narrow, by our tests."], "caution": "Some of these results are doubtful; see the notes after them.", "values": {"host_band_gap_eV": 3.2, "stable_charges": [2, 1, 0, -1], "transition_levels": [{"charges": "+2/+1", "above_valence_band_eV": 0.36, "below_conduction_band_eV": 2.84}, {"charges": "+1/0", "above_valence_band_eV": 2.0, "below_conduction_band_eV": 1.2}, {"charges": "0/-1", "above_valence_band_eV": 2.61, "below_conduction_band_eV": 0.58}], "formation_energy_with_fermi_level_at_valence_band_top_eV": {"+3": 3.44, "+2": 3.36, "+1": 3.71, "0": 5.71, "-1": 8.33}, "formation_energy_with_fermi_level_in_mid_gap_eV": 5.31, "growth_for_these_energies": {"favours_the_defect": "most", "chemical_potentials_from_elements_at_0_K_eV": {"N": -1.03}, "in_equilibrium_with": ["N₂ gas at 1000 K and 1 bar"]}, "opposite_growth": {"chemical_potentials_from_elements_at_0_K_eV": {"N": -1.31}, "in_equilibrium_with": ["elemental Ga"], "adds_to_formation_energy_eV": 0.28}, "unpaired_electrons": {"+2": 1, "+1": 2, "0": 1, "-1": 0}, "capture_of_a_carrier": {"charge_before": 0, "captures": "hole", "zero_phonon_line_eV": 2.0, "relaxation_energy_eV": 1.02, "mean_phonon_energy_meV": 84, "huang_rhys_factor": null, "classical_barrier_to_nonradiative_capture_eV": 0.24, "emission_peak_if_radiative_eV": 0.98, "emission_width_at_300_K_eV": 0.71}}, "structure": {"cell": {"a": 3.183, "c": 5.183}, "sites": [["Ga", "2b", "1/3", "2/3", 0], ["N", "2b", "1/3", "2/3", 0.3768]], "relaxed_in": "r²SCAN", "starting_structure": "a calculated one from the Materials Project"}, "ground_state": {"method": "r²SCAN", "program": "our DFT code", "energy_above_hull_meV_per_atom": 0, "magnetic_order": "none"}, "notes_on_the_results": {"notes": ["Aligned by the mean electrostatic potential, HSE06's valence-band top lies 0.56 eV below r²SCAN's, and its conduction-band bottom 0.30 eV above r²SCAN's, whose gap is 2.34 eV with the supercell's settings. Unless it is said below, a deep level stays put while those edges move, so its depth changes by that edge's shift.", "With r²SCAN, VASP also relaxed the states that are stable or nearly so in a larger supercell, of 140 atoms whose images lie 12.2 Å apart, and corrected them likewise. That changed their energies by −0.37 eV at +3, −0.17 eV at +2, −0.15 eV at +1, −0.09 eV at 0 and −0.09 eV at −1. The results include those changes, while the structures, the relaxation that follows a capture and any other state's energy are the first cell's. Counting from the valence-band top, the first cell alone gave (+2/+1) at 0.34 eV; (+1/0) at 1.93 eV; (0/−1) at 2.62 eV. A still larger cell might move the formation energy by up to as much again, either way.", "At a charge of −1, it has 1 N at 1.45 Å, and one N atom has moved 0.8 Å away from it. At a charge of 0, with one unpaired electron and 55% of the atoms' spin on one N, it has 1 N at 1.36 Å, and one N atom has moved 0.8 Å away from it. At a charge of +1, with two unpaired electrons and 73% of the atoms' spin on two N, it has 1 N at 1.29 Å. At a charge of +2, with one unpaired electron and 71% of the atoms' spin on two N, it has 1 N at 1.21 Å.", "From its element at 0 K, whatever else that would form, it costs 1.03 eV less.", "At a charge of 0 the defect can capture a hole from the valence-band top, which frees 2.00 eV. The atoms then move, by 6.7 amu^½ Å in mass-weighted distance, and give 1.02 eV to phonons, so the emission peaks at 0.98 eV. Of that relaxation, 0.18 eV is the correction for the cell's size, mostly for the ions' polarisation beyond it. The motion and its forces are only those within the cell. By the forces that set off that motion, the phonons' mean energy is 84 meV, and so the Huang–Rhys factor is 12. That makes the band 0.69 eV wide at half its height in the cold, and 0.71 eV at 300 K. The two states' parabolas cross 0.24 eV up, which is the classical barrier to capture without light. Any error in HSE06's gap passes into these energies. Stiff modes rule the phonons' mean energy, and far softer ones the atoms' motion, so that Huang–Rhys factor can't be trusted. In our tests in GaN, this method's emission peaks were 0.15 to 0.9 eV too low.", "With the Fermi level at the valence-band top, the formation energy is 14.05 eV at a charge of −2 and 17.74 eV at −3. By these runs those charges are never stable, and in a larger cell the defect may not keep them.", "At a charge of +3, where it isn't stable, the last carriers may be the band's own, which only so small a cell holds near the defect. The size correction reaches 2.1 eV in the first supercell, so the energy at a charge of +3 is less sure. The level (+2/+1) lies inside r²SCAN's own valence band, and would leave the gap if it moved with that edge to HSE06's. Each charge's spin was chosen in PBEsol, at a k-point that splits degenerate levels, so a higher one may be the true one. Only the nearest neighbours are listed, so longer bonds may be left out. HSE06 often makes so wide a gap too narrow, by a few tenths of an eV or, in the widest, by over 2 eV, so levels may lie further from one edge or both than is given, and one just inside the true gap may be missed. The edges' error also passes into the formation energies of charged states, and of those with a shallow or localised carrier."]}, "run_times": {"this_property": ["Our DFT code, r²SCAN single point (4 atoms, 245 k-points): 5 s on 4 vCPUs (AMD EPYC).", "Our DFT code, HSE06 single point (4 atoms, 245 k-points): 9 s on 16 vCPUs (AMD EPYC).", "Our DFT code, r²SCAN single point with band energies (4 atoms, 486 k-points, bands at 4 k-points): 3 s on 4 vCPUs (AMD EPYC).", "Our DFT code, r²SCAN DFPT Γ-point phonons, permittivity and Born charges with their ground state (4 atoms, 486 k-points, 486-point k-mesh for the density and further k-points of its own for the field's response): 17 s on 4 vCPUs (AMD EPYC).", "pydefect, finite-size charge corrections, 38 runs: 2 to 4 s each on 4 vCPUs, summing to 84 s.", "Its runs, timed or not, include those on the perfect crystal, and any on an element, but not those behind its hull of competing phases."]}}